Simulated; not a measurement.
{"formula": "IrP3O9", "space_group": "Cc", "property": "elastic stiffness", "method": {"name": "r²SCAN, from the stresses under strains of about 1% with the atoms relaxed, at 0 K", "program": "dft", "known_error": "In our tests of r²SCAN on semiconductors and insulators without moments, the bulk modulus was typically 6% from the measured one (167 crystals), and the shear modulus 4%, mostly too high (57)."}, "notes": ["The constants are the independent ones, in Voigt's notation, with x along a and y in the plane of a and b.", "The first three moduli are a polycrystal's, as Hill's means of Reuss's and Voigt's bounds, and they give the sound speeds and the Debye temperature. The hydrostatic bulk modulus is a single crystal's, in the limit of zero pressure. The minimum conductivity is Cahill's estimate of what vibrations alone would carry in the same solid fully disordered, at high temperature, and isn't the crystal's.", "An elastically stable crystal can still have unstable vibrations.", "The values leave out spin–orbit coupling.", "The remaining notes are on the crystal's structure and ground state.", "A crystal with this formula and space group has been made, but this one began from another, predicted structure, and needn't have the same arrangement of atoms.", "In our tests on compounds of Rh, Ir, Pd, Pt or Au with oxygen or a halogen, the gap in r²SCAN was typically 30 to 50% narrower than HSE06's, which may itself be too wide.", "With spin–orbit coupling a gap in r²SCAN is usually too narrow, so it needn't be nearer the real one than the gap without."], "caution": "The crystal's structure or ground state is in some doubt; see the notes after the results.", "values": {"bulk_modulus_GPa": 72.3, "shear_modulus_GPa": 40.3, "young_modulus_GPa": 102, "poisson_ratio": 0.27, "elastically_stable": true, "elastic_constants_GPa": {"C11": 122, "C12": 58.8, "C13": 39.1, "C22": 149, "C23": 59.9, "C33": 90.5, "C44": 44.9, "C55": 52.5, "C66": 54.6, "C15": -17.0, "C25": 16.1, "C35": 4.2, "C46": 18.5}, "density_g_per_cm3": 4.44, "hydrostatic_bulk_modulus_GPa": 69.5, "bulk_modulus_bounds_GPa": [69.5, 75.2], "shear_modulus_bounds_GPa": [36.6, 43.9], "universal_anisotropy_index": 1.1, "bulk_over_shear_modulus": 1.8, "young_moduli_along_x_y_z_GPa": [84.8, 91.0, 63.9], "linear_compressibilities_along_x_y_z_per_TPa": [5.03, 1.52, 7.85], "longitudinal_sound_speed_km_per_s": 5.33, "transverse_sound_speed_km_per_s": 3.01, "mean_sound_speed_km_per_s": 3.35, "debye_temperature_K": 432, "minimum_lattice_thermal_conductivity_W_per_m_K": 1.2}, "structure": {"cell": {"a": 13.112, "b": 6.528, "c": 9.347, "beta": 126.61}, "sites": [["Ir", "4a", 0, 0.2416, 0], ["P", "4a", 0.1365, 0.1012, 0.8199], ["P", "4a", 0.245, 0.4482, 0.7406], ["P", "4a", 0.3625, 0.0889, 0.6785], ["O", "4a", 0.0243, 0.1134, 0.8237], ["O", "4a", 0.1196, 0.0249, 0.1742], ["O", "4a", 0.1539, 0.417, 0.087], ["O", "4a", 0.1716, 0.3241, 0.798], ["O", "4a", 0.2623, 0.0384, 0.0056], ["O", "4a", 0.2853, 0.2893, 0.6539], ["O", "4a", 0.355, 0.4603, 0.4104], ["O", "4a", 0.3905, 0.0207, 0.3383], ["O", "4a", 0.4741, 0.1402, 0.6799]], "relaxed_in": "r²SCAN", "starting_structure": "a calculated one from the Alexandria database"}, "ground_state": {"method": "r²SCAN", "program": "dft", "energy_above_hull_meV_per_atom": 16, "magnetic_order": "none"}, "notes_on_the_results": {"notes": ["The remaining notes are on the crystal's structure and ground state.", "The crystal lies 16 meV per atom above another structure of this formula, one from the Materials Project in space group P-1."]}, "run_times": {"this_property": ["r²SCAN relaxation in a fixed cell for the elastic constants, 9 runs (26 atoms, 60 k-points): from 17 s (3 steps) to 83 s (6 steps) on 16 vCPUs (Intel Xeon), summing to 7.9 min."]}}